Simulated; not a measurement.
{"formula": "RbHSeO4", "space_group": "P1", "property": "infrared spectrum", "method": {"name": "r²SCAN, from the harmonic vibrations at Γ and the Born charges", "program": "dft", "known_error": "In our tests of r²SCAN on 200 measured infrared and Raman lines of 41 crystals, half of the frequencies were within 1.6% and nine in ten within 7%, soft ones worst, but no intensity was compared with a measurement."}, "notes": ["By symmetry, the optical modes are 60A, seen in both Raman and infrared spectra.", "Only a few kinds of bond are examined in naming a mode's motion, so it may also stretch others.", "The lines are at their harmonic, transverse frequencies. Stability away from Γ wasn't calculated. Intensities are areas, averaged over directions and for a mole of the formula as it's written. A relative one has the largest as 100. Only the main shares of the kinetic energy are given.", "The remaining notes are on the crystal's structure and ground state.", "The gap in r²SCAN is typically 20 to 30% too narrow, by our tests."], "caution": "Some of these results are doubtful; see the notes after them.", "values": {"infrared_active_lines": 60, "strongest_line_cm-1": 2728, "its_intensity_km_per_mol": 1771, "total_intensity_km_per_mol": 6326, "highest_polar_longitudinal_frequency_cm-1": 2841, "lines": [{"frequency_cm-1": 36, "symmetry": "A", "relative_intensity": 0, "raman_active": true, "kinetic_energy": "Rb 43%, Se 32%, O 25%", "motion": "shifts HSeO₄ groups"}, {"frequency_cm-1": 46, "symmetry": "A", "relative_intensity": 0, "raman_active": true, "kinetic_energy": "Rb 45%, Se 28%, O 27%"}, {"frequency_cm-1": 46, "symmetry": "A", "relative_intensity": 0, "raman_active": true, "kinetic_energy": "O 37%, Rb 35%, Se 29%"}, {"frequency_cm-1": 49, "symmetry": "A", "relative_intensity": 0, "raman_active": true, "kinetic_energy": "Se 40%, O 35%, Rb 24%", "motion": "shifts HSeO₄ groups"}, {"frequency_cm-1": 52, "symmetry": "A", "relative_intensity": 0, "raman_active": true, "kinetic_energy": "Rb 76%"}, {"frequency_cm-1": 53, "symmetry": "A", "relative_intensity": 0, "raman_active": true, "kinetic_energy": "Rb 68%, Se 16%, O 16%"}, {"frequency_cm-1": 61, "symmetry": "A", "relative_intensity": 0, "raman_active": true, "kinetic_energy": "Se 41%, O 34%, Rb 25%", "motion": "shifts HSeO₄ groups"}, {"frequency_cm-1": 67, "symmetry": "A", "relative_intensity": 0, "raman_active": true, "kinetic_energy": "Se 36%, Rb 33%, O 30%", "motion": "shifts HSeO₄ groups"}, {"frequency_cm-1": 75, "symmetry": "A", "relative_intensity": 0, "raman_active": true, "kinetic_energy": "Rb 58%, O 21%, Se 21%"}, {"frequency_cm-1": 85, "symmetry": "A", "relative_intensity": 0, "raman_active": true, "kinetic_energy": "O 43%, Se 33%, Rb 23%", "motion": "shifts HSeO₄ groups"}, {"frequency_cm-1": 86, "symmetry": "A", "relative_intensity": 0, "raman_active": true, "kinetic_energy": "O 44%, Rb 41%"}, {"frequency_cm-1": 93, "symmetry": "A", "relative_intensity": 1, "raman_active": true, "kinetic_energy": "Rb 53%, O 24%, Se 23%"}, {"frequency_cm-1": 98, "symmetry": "A", "relative_intensity": 0, "raman_active": true, "kinetic_energy": "Rb 69%, O 18%"}, {"frequency_cm-1": 99, "symmetry": "A", "relative_intensity": 0, "raman_active": true, "kinetic_energy": "O 68%, Rb 25%", "motion": "turns HSeO₄ groups"}, {"frequency_cm-1": 101, "symmetry": "A", "relative_intensity": 0, "raman_active": true, "kinetic_energy": "Rb 63%, O 25%"}, {"frequency_cm-1": 102, "symmetry": "A", "relative_intensity": 1, "raman_active": true, "kinetic_energy": "Rb 45%, O 37%, Se 18%"}, {"frequency_cm-1": 109, "symmetry": "A", "relative_intensity": 0, "raman_active": true, "kinetic_energy": "O 74%, Rb 19%", "motion": "turns HSeO₄ groups"}, {"frequency_cm-1": 114, "symmetry": "A", "relative_intensity": 0, "raman_active": true, "kinetic_energy": "O 87%", "motion": "turns HSeO₄ groups"}, {"frequency_cm-1": 132, "symmetry": "A", "relative_intensity": 0, "raman_active": true, "kinetic_energy": "O 85%", "motion": "turns HSeO₄ groups"}, {"frequency_cm-1": 134, "symmetry": "A", "relative_intensity": 0, "raman_active": true, "kinetic_energy": "O 81%", "motion": "turns HSeO₄ groups"}, {"frequency_cm-1": 139, "symmetry": "A", "relative_intensity": 0, "raman_active": true, "kinetic_energy": "O 90%", "motion": "turns HSeO₄ groups"}, {"frequency_cm-1": 159, "symmetry": "A", "relative_intensity": 0, "raman_active": true, "kinetic_energy": "O 97%", "motion": "turns HSeO₄ groups"}, {"frequency_cm-1": 163, "symmetry": "A", "relative_intensity": 2, "raman_active": true, "kinetic_energy": "O 94%", "motion": "turns HSeO₄ groups"}, {"frequency_cm-1": 166, "symmetry": "A", "relative_intensity": 0, "raman_active": true, "kinetic_energy": "O 97%", "motion": "turns HSeO₄ groups"}, {"frequency_cm-1": 297, "symmetry": "A", "relative_intensity": 0, "raman_active": true, "kinetic_energy": "O 98%", "motion": "bends HSeO₄ groups"}, {"frequency_cm-1": 306, "symmetry": "A", "relative_intensity": 1, "raman_active": true, "kinetic_energy": "O 97%", "motion": "bends HSeO₄ groups"}, {"frequency_cm-1": 308, "symmetry": "A", "relative_intensity": 0, "raman_active": true, "kinetic_energy": "O 99%", "motion": "bends HSeO₄ groups"}, {"frequency_cm-1": 331, "symmetry": "A", "relative_intensity": 0, "raman_active": true, "kinetic_energy": "O 89%", "motion": "bends HSeO₄ groups"}, {"frequency_cm-1": 333, "symmetry": "A", "relative_intensity": 4, "raman_active": true, "kinetic_energy": "O 89%", "motion": "bends HSeO₄ groups"}, {"frequency_cm-1": 338, "symmetry": "A", "relative_intensity": 6, "raman_active": true, "kinetic_energy": "O 86%", "motion": "bends HSeO₄ groups"}, {"frequency_cm-1": 365, "symmetry": "A", "relative_intensity": 6, "raman_active": true, "kinetic_energy": "O 76%, Se 21%", "motion": "bends HSeO₄ groups"}, {"frequency_cm-1": 367, "symmetry": "A", "relative_intensity": 0, "raman_active": true, "kinetic_energy": "O 77%, Se 20%", "motion": "bends HSeO₄ groups"}, {"frequency_cm-1": 368, "symmetry": "A", "relative_intensity": 1, "raman_active": true, "kinetic_energy": "O 80%, Se 17%", "motion": "bends HSeO₄ groups"}, {"frequency_cm-1": 385, "symmetry": "A", "relative_intensity": 2, "raman_active": true, "kinetic_energy": "O 79%, Se 19%", "motion": "bends HSeO₄ groups"}, {"frequency_cm-1": 390, "symmetry": "A", "relative_intensity": 1, "raman_active": true, "kinetic_energy": "O 81%, Se 18%", "motion": "bends HSeO₄ groups"}, {"frequency_cm-1": 391, "symmetry": "A", "relative_intensity": 2, "raman_active": true, "kinetic_energy": "O 79%, Se 19%", "motion": "bends HSeO₄ groups"}, {"frequency_cm-1": 408, "symmetry": "A", "relative_intensity": 1, "raman_active": true, "kinetic_energy": "O 81%, Se 17%", "motion": "bends HSeO₄ groups"}, {"frequency_cm-1": 411, "symmetry": "A", "relative_intensity": 1, "raman_active": true, "kinetic_energy": "O 80%, Se 19%", "motion": "bends HSeO₄ groups"}, {"frequency_cm-1": 420, "symmetry": "A", "relative_intensity": 2, "raman_active": true, "kinetic_energy": "O 82%, Se 17%", "motion": "bends HSeO₄ groups"}, {"frequency_cm-1": 706, "symmetry": "A", "relative_intensity": 6, "raman_active": true, "kinetic_energy": "O 82%, Se 16%", "motion": "stretches Se–O"}, {"frequency_cm-1": 709, "symmetry": "A", "relative_intensity": 3, "raman_active": true, "kinetic_energy": "O 82%, Se 16%", "motion": "stretches Se–O"}, {"frequency_cm-1": 715, "symmetry": "A", "relative_intensity": 4, "raman_active": true, "kinetic_energy": "O 82%, Se 17%", "motion": "stretches Se–O"}, {"frequency_cm-1": 822, "symmetry": "A", "relative_intensity": 8, "raman_active": true, "kinetic_energy": "O 87%", "motion": "stretches Se–O"}, {"frequency_cm-1": 829, "symmetry": "A", "relative_intensity": 5, "raman_active": true, "kinetic_energy": "O 85%", "motion": "stretches Se–O"}, {"frequency_cm-1": 829, "symmetry": "A", "relative_intensity": 4, "raman_active": true, "kinetic_energy": "O 85%", "motion": "stretches Se–O"}, {"frequency_cm-1": 878, "symmetry": "A", "relative_intensity": 0, "raman_active": true, "kinetic_energy": "H 80%, O 18%", "motion": "bends HSeO₄ groups"}, {"frequency_cm-1": 883, "symmetry": "A", "relative_intensity": 2, "raman_active": true, "kinetic_energy": "H 75%, O 23%", "motion": "bends HSeO₄ groups"}, {"frequency_cm-1": 905, "symmetry": "A", "relative_intensity": 11, "raman_active": true, "kinetic_energy": "O 81%", "motion": "stretches Se–O"}, {"frequency_cm-1": 914, "symmetry": "A", "relative_intensity": 0, "raman_active": true, "kinetic_energy": "O 74%", "motion": "stretches Se–O"}, {"frequency_cm-1": 920, "symmetry": "A", "relative_intensity": 6, "raman_active": true, "kinetic_energy": "O 68%, H 17%", "motion": "stretches Se–O"}, {"frequency_cm-1": 927, "symmetry": "A", "relative_intensity": 5, "raman_active": true, "kinetic_energy": "O 69%, Se 17%", "motion": "stretches Se–O antisymmetrically"}, {"frequency_cm-1": 937, "symmetry": "A", "relative_intensity": 14, "raman_active": true, "kinetic_energy": "O 59%, H 25%, Se 16%", "motion": "stretches Se–O antisymmetrically"}, {"frequency_cm-1": 957, "symmetry": "A", "relative_intensity": 0, "raman_active": true, "kinetic_energy": "O 66%, Se 20%", "motion": "stretches Se–O antisymmetrically"}, {"frequency_cm-1": 963, "symmetry": "A", "relative_intensity": 2, "raman_active": true, "kinetic_energy": "O 47%, H 39%", "motion": "stretches Se–O antisymmetrically"}, {"frequency_cm-1": 1251, "symmetry": "A", "relative_intensity": 4, "raman_active": true, "kinetic_energy": "H 94%", "motion": "bends HSeO₄ groups"}, {"frequency_cm-1": 1266, "symmetry": "A", "relative_intensity": 2, "raman_active": true, "kinetic_energy": "H 94%", "motion": "bends HSeO₄ groups"}, {"frequency_cm-1": 1270, "symmetry": "A", "relative_intensity": 2, "raman_active": true, "kinetic_energy": "H 94%", "motion": "bends HSeO₄ groups"}, {"frequency_cm-1": 2570, "symmetry": "A", "relative_intensity": 86, "raman_active": true, "kinetic_energy": "H 92%", "motion": "stretches O–H"}, {"frequency_cm-1": 2728, "symmetry": "A", "relative_intensity": 100, "raman_active": true, "kinetic_energy": "H 93%", "motion": "stretches O–H"}, {"frequency_cm-1": 2738, "symmetry": "A", "relative_intensity": 54, "raman_active": true, "kinetic_energy": "H 93%", "motion": "stretches O–H"}]}, "structure": {"cell": {"a": 4.617, "b": 7.559, "c": 10.604, "alpha": 69.17, "beta": 78, "gamma": 89.4}, "sites": [["Rb", "1a", 0, 0, 0], ["Rb", "1a", 0.1477, 0.3322, 0.3402], ["Rb", "1a", 0.5763, 0.761, 0.6707], ["H", "1a", 0.1231, 0.3748, 0.6787], ["H", "1a", 0.4371, 0.3845, 0.9862], ["H", "1a", 0.7098, 0.7003, 0.356], ["Se", "1a", 0.2726, 0.8432, 0.3348], ["Se", "1a", 0.5848, 0.2514, 0.6674], ["Se", "1a", 0.8719, 0.507, 0.0056], ["O", "1a", 0.038, 0.6936, 0.8786], ["O", "1a", 0.0446, 0.7368, 0.2797], ["O", "1a", 0.1022, 0.3446, 0.0611], ["O", "1a", 0.1042, 0.9061, 0.461], ["O", "1a", 0.288, 0.3599, 0.7325], ["O", "1a", 0.4807, 0.0121, 0.2083], ["O", "1a", 0.4957, 0.6669, 0.4095], ["O", "1a", 0.5061, 0.1931, 0.5445], ["O", "1a", 0.6279, 0.069, 0.7991], ["O", "1a", 0.6509, 0.4052, 0.9317], ["O", "1a", 0.6622, 0.5526, 0.1316], ["O", "1a", 0.8641, 0.4133, 0.6079]], "relaxed_in": "r²SCAN", "starting_structure": "a measured one from the Crystallography Open Database"}, "ground_state": {"method": "r²SCAN", "program": "dft", "energy_above_hull_meV_per_atom": 0, "magnetic_order": "none"}, "notes_on_the_results": {"notes": ["The second strongest line, at 2570 cm⁻¹, is 86% as strong as the strongest, so a small error could make them change places.", "The Born charges, as means over directions and each element's atoms, are 1.25 for Rb, 0.85 for H, 3.12 for Se and −1.30 for O. A line's dipole needn't follow from the mean Born charges, since their principal values run from 0.17 to 2.20 for H and from −2.43 to −0.76 for O.", "A proton lies in a short hydrogen bond, which harmonic vibrations describe poorly."]}, "run_times": {"this_property": ["r²SCAN DFPT Γ-point phonons, permittivity and Born charges with their ground state (21 atoms, 30 k-points, further k-points of its own for the field's response): 75 s on 16 vCPUs (Intel Xeon)."]}}